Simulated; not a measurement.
{"material": "amorphous Sn₇₅W₁₃In₁₂ oxide", "family": "amorphous oxide semiconductors", "design": {"base": "Sn", "second": "W", "second_percent": 13, "third": "In", "third_percent": 12, "fourth": null, "fourth_percent": 0}, "nominal_atomic_percent": {"In": 3.91, "O": 67.43, "Sn": 24.43, "W": 4.23}, "method": "One cell of this glass, which learned potentials quenched from the melt and DFT then relaxed. One cell's values scatter about the glass's. Springs kept the hot anions from pairing. So fast a quench leaves more disorder than a real glass has, and the composition may really crystallise or unmix. VASP then calculated the cells in r²SCAN+rVV10 at one k-point, without spin. A cell counts as relaxed if no force is over 0.15 eV/Å. A learned potential proposes how the ions follow a strain or a field, and directions in which it slides are pinned. That can leave one cell's modulus a fifth too high. The moduli are Voigt's averages, an upper bound. Neighbours are counted within 1.32 times the cation's usual distance to its three nearest anions, and their means are over the cations. The mean bond length averages each kind of bond's median. The formation energy is from the elements' crystals and molecules, whose runs had their own cutoff and k-meshes, with no correction. The electrons' responses are plain r²SCAN's. ε∞ is from our DFT code, by perturbation theory on a 3×3×3 mesh, with the cells as VASP had relaxed them. The ions' part of κ is VASP's, with Born charges from a finite field at one k-point. The spectrum is VASP's, of independent electrons on a 3×3×3 mesh, with the empty bands raised by HSE06's shift. Tauc's line is fitted where α is 30,000 to 200,000 per cm, and no gap is given where it ends well below the cells' lowest transitions. The index is at 633 nm, from our DFT code's ε∞, with that spectrum's dispersion.", "check_against_measurements": {"summary": "Against measurements on dense films and bulk glasses of oxides and oxynitrides, this method's mean error, and its root-mean-square error in a change, were: density 1% low and 5% (45 cases); Young's modulus 18% low and 21% (29 cases); index 1% high and 3% (34 cases); dielectric constant κ 3% low and 37% (76 cases); Tauc gap 13% low and 23% (31 cases, and 1 with no value). Over amorphous materials of all sorts, they were 1% high and 2% for 50 bond lengths, and 1% high and 13% for 53 coordination numbers. No formation energy or thermal conductivity was compared. Those cases had ε∞ from VASP's finite field at one k-point, so the index and κ with our DFT code's ε∞ haven't been compared with measurements.", "properties": {"density": {"bar": "met", "least_change_taken_as_resolved": "12%"}, "Young's modulus": {"bar": "missed, with an error in a change of 21% (23% among films), against a bar of 11% and 64% for predicting no change", "least_change_taken_as_resolved": "26%"}, "refractive index": {"bar": "missed, with an error in a change of 4.1% among films, against a bar of 3.5% and 19% for predicting no change", "least_change_taken_as_resolved": "7%"}, "dielectric constant κ": {"bar": "missed, with an error in a change of 37% (45% among films), against a bar of 15% and 90% for predicting no change", "least_change_taken_as_resolved": "57%"}, "mean bond length": {"bar": "missed, with an error in a change of 2.7% among films, against a bar of 2% and 22% for predicting no change", "least_change_taken_as_resolved": "4%"}, "mean coordination number": {"bar": "missed, with an error in a change of 13% (15% among films), against a bar of 10% and 69% for predicting no change", "least_change_taken_as_resolved": "17%"}}}, "atoms_in_the_cell": {"In": 4, "O": 66, "Sn": 24, "W": 4}, "density_g_per_cm3": 6.741, "youngs_modulus_gpa": 125.924, "mean_coordination": 5.906, "mean_bond_length_angstrom": 2.065, "formation_energy_ev_per_atom": -1.827, "static_dielectric_constant": 14.804, "refractive_index": 2.137, "tauc_gap_ev": 2.923, "bulk_modulus_gpa": 112.22, "shear_modulus_gpa": 47.953, "electronic_dielectric_constant": 4.35, "hse06_gap_between_levels_at_gamma_ev": 2.439, "failures": [], "structure_from_the_learned_potential": {"cubic_cell_side_angstrom": 10.806, "positions_angstrom": {"In": [[2.806, 10.165, 4.42], [1.893, 4.126, 7.3], [2.511, 4.205, 0.015], [0.486, 9.417, 10.268]], "O": [[7.338, 10.448, 5.748], [3.533, 5.954, 0.5], [5.275, 9.036, 6.026], [6.455, 3.421, 2.165], [2.589, 5.527, 8.847], [0.571, 2.206, 7.145], [10.753, 4.7, 8.416], [1.438, 4.119, 3.771], [4.306, 0.623, 0.993], [8.224, 5.711, 8.661], [8.567, 6.771, 5.691], [1.654, 0.322, 10.76], [8.652, 10.768, 9.364], [1.053, 2.709, 1.29], [10.417, 1.902, 9.732], [4.752, 0.097, 4.245], [8.665, 3.879, 6.828], [2.621, 1.539, 3.62], [3.97, 5.224, 3.201], [0.636, 5.43, 0.227], [9.997, 7.606, 10.013], [7.238, 0.794, 3.341], [6.361, 0.105, 8.083], [9.614, 9.591, 6.581], [9.672, 10.4, 4.151], [0.58, 10.242, 8.38], [3.773, 8.21, 3.988], [5.486, 6.245, 5.201], [7.756, 4.598, 4.092], [2.706, 6.396, 5.602], [7.25, 8.498, 4.141], [7.204, 8.775, 0.228], [2.264, 2.996, 9.15], [9.79, 10.661, 0.911], [8.042, 3.0, 9.624], [5.704, 3.887, 7.512], [9.339, 8.12, 2.808], [5.174, 3.236, 4.289], [8.977, 1.175, 7.108], [3.564, 2.992, 1.568], [4.357, 7.102, 7.616], [8.373, 6.522, 0.932], [4.931, 9.07, 9.329], [2.881, 9.044, 6.46], [5.992, 6.372, 9.76], [5.179, 3.587, 10.184], [6.917, 2.317, 5.585], [3.408, 3.53, 5.915], [7.782, 8.57, 8.148], [0.148, 7.232, 7.517], [2.036, 8.014, 9.542], [1.179, 10.711, 5.655], [1.69, 6.748, 2.643], [10.222, 5.408, 2.964], [0.383, 8.047, 4.907], [9.822, 2.416, 4.285], [0.54, 8.437, 1.251], [1.693, 10.297, 2.636], [0.396, 5.036, 5.911], [3.288, 0.414, 8.594], [4.63, 1.186, 6.551], [5.835, 6.687, 2.306], [4.107, 8.402, 0.803], [6.787, 0.901, 0.383], [6.1, 9.539, 2.359], [9.007, 2.626, 1.831]], "Sn": [[10.403, 6.679, 1.405], [10.582, 9.806, 2.492], [6.641, 4.484, 9.189], [7.915, 7.338, 9.789], [5.969, 5.095, 3.493], [8.786, 1.422, 0.126], [2.379, 1.158, 1.609], [9.604, 2.899, 8.217], [9.135, 8.462, 4.954], [3.655, 7.053, 2.244], [7.37, 7.92, 2.102], [1.059, 6.108, 4.393], [0.797, 6.421, 9.256], [0.86, 8.984, 6.807], [7.806, 2.682, 3.646], [3.971, 7.203, 9.726], [10.346, 0.997, 5.65], [5.46, 9.876, 0.387], [3.242, 3.41, 3.77], [5.422, 2.353, 0.866], [4.484, 10.104, 7.604], [1.514, 1.189, 8.902], [9.539, 5.65, 6.925], [10.684, 3.454, 2.679]], "W": [[8.019, 10.33, 7.77], [4.252, 7.363, 5.845], [5.278, 2.764, 6.17], [6.394, 10.253, 4.21]]}}, "structure_relaxed_by_dft": {"cubic_cell_side_angstrom": 10.79, "positions_angstrom": {"In": [[2.814, 10.164, 4.427], [1.89, 4.13, 7.287], [2.513, 4.206, 0.013], [0.458, 9.415, 10.247]], "O": [[7.355, 10.394, 5.753], [3.519, 5.959, 0.489], [5.282, 9.038, 5.995], [6.44, 3.404, 2.15], [2.581, 5.534, 8.817], [0.598, 2.218, 7.129], [10.715, 4.691, 8.418], [1.426, 4.129, 3.751], [4.277, 0.618, 0.999], [8.188, 5.702, 8.628], [8.569, 6.753, 5.665], [1.636, 0.326, 10.759], [8.658, 10.732, 9.355], [1.037, 2.708, 1.298], [10.401, 1.89, 9.719], [4.743, 0.123, 4.221], [8.668, 3.844, 6.786], [2.587, 1.551, 3.63], [3.965, 5.222, 3.183], [0.635, 5.428, 0.233], [9.965, 7.61, 9.974], [7.248, 0.757, 3.353], [6.368, 0.128, 8.081], [9.612, 9.532, 6.612], [9.689, 10.398, 4.169], [0.591, 10.239, 8.364], [3.787, 8.206, 3.987], [5.49, 6.236, 5.173], [7.756, 4.583, 4.072], [2.711, 6.377, 5.593], [7.245, 8.46, 4.132], [7.193, 8.767, 0.226], [2.272, 2.999, 9.14], [9.757, 10.64, 0.936], [8.015, 2.998, 9.614], [5.69, 3.914, 7.495], [9.332, 8.115, 2.807], [5.167, 3.227, 4.282], [8.984, 1.161, 7.089], [3.551, 2.994, 1.571], [4.38, 7.087, 7.602], [8.371, 6.508, 0.923], [4.928, 9.057, 9.31], [2.898, 9.018, 6.47], [5.971, 6.359, 9.772], [5.147, 3.57, 10.162], [6.898, 2.302, 5.582], [3.405, 3.53, 5.899], [7.731, 8.539, 8.124], [0.16, 7.204, 7.491], [2.023, 8.013, 9.515], [1.201, 10.696, 5.668], [1.689, 6.745, 2.645], [10.186, 5.419, 2.966], [0.392, 8.045, 4.896], [9.818, 2.415, 4.271], [0.552, 8.43, 1.242], [1.699, 10.274, 2.646], [0.396, 5.018, 5.904], [3.293, 0.402, 8.616], [4.595, 1.186, 6.546], [5.841, 6.668, 2.281], [4.092, 8.402, 0.8], [6.762, 0.889, 0.377], [6.075, 9.513, 2.366], [8.981, 2.616, 1.822]], "Sn": [[10.396, 6.681, 1.41], [10.575, 9.782, 2.503], [6.614, 4.48, 9.186], [7.885, 7.327, 9.763], [5.964, 5.071, 3.466], [8.764, 1.41, 0.12], [2.359, 1.161, 1.62], [9.584, 2.888, 8.209], [9.121, 8.465, 4.96], [3.651, 7.048, 2.236], [7.367, 7.91, 2.091], [1.054, 6.108, 4.396], [0.781, 6.413, 9.241], [0.879, 8.962, 6.813], [7.786, 2.654, 3.649], [3.952, 7.204, 9.697], [10.374, 1.027, 5.644], [5.446, 9.868, 0.384], [3.23, 3.417, 3.758], [5.396, 2.34, 0.861], [4.502, 10.114, 7.594], [1.525, 1.193, 8.904], [9.513, 5.624, 6.906], [10.645, 3.472, 2.668]], "W": [[8.023, 10.3, 7.748], [4.258, 7.355, 5.829], [5.258, 2.767, 6.165], [6.37, 10.205, 4.22]]}}, "run_times": ["r²SCAN response to a field in our DFT code, 4 runs (98 atoms): 28 to 36 s each on one H100."]}